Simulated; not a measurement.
{"formula": "Fe2PdAl3", "space_group": "P4/mmm", "property": "surface energy and work function", "of": {"face": "(1 0 0)", "terminations": ["Fe2Pd, with 3 Al at 1.49 Å beneath it as cut", "3 Al, with Fe2Pd at 1.49 Å beneath it as cut"]}, "method": {"name": "r²SCAN on a slab", "program": "dft", "known_error": "In our r²SCAN tests on four faces of Fe and Ni, work functions were 0.25 to 1.0 eV too low, and Fe's mean surface energy matched measurement; other magnets' are untested."}, "notes": ["The slab was started in the crystal's magnetic order, and no other was tried at the face.", "The surface stress is rough: in our test on one face of a metal, it went from 0.8 to 1.9 N/m with the mesh and the thickness.", "The moments are sizes, for each element's outermost atoms, however deep those lie. Each is within a sphere whose radius is about 0.4 of its atom's shortest bond, so a change in that bond at the face changes the value by that alone.", "The cut breaks 30.8 Fe–Al (2.51 to 2.52 Å), 15.4 Pd–Al (2.65 Å), 7.7 Al–Al (2.97 Å) and 3.8 Pd–Pd (2.97 Å) bonds per nm², for the two new faces together.", "The slab's two sides differ, so its energy and stress are their means, and any pair of numbers is in the order of the terminations.", "The slab is bare and stoichiometric. A learned potential (PET-OMat) chose its cut and starting positions, from which r²SCAN relaxed it, with its middle held. A reconstruction may have been missed, and no other thickness was tried.", "The remaining notes are on the crystal's structure and ground state.", "r²SCAN puts the magnetic metals Cr, Fe and Co too low in energy beside many of their compounds, so one that has been made can seem unstable, most of all where that element is among its competing phases.", "r²SCAN can give a metal moments that are too large, or that the real one lacks, and can choose the wrong order."], "structure": {"cell": {"a": 2.971, "c": 8.757}, "sites": [["Fe", "2g", 0, 0, 0.3429], ["Pd", "1a", 0, 0, 0], ["Al", "1d", 0.5, 0.5, 0.5], ["Al", "2h", 0.5, 0.5, 0.1839]], "relaxed_in": "r²SCAN", "starting_structure": "a calculated one from the Alexandria database", "slab": {"atoms": 48, "thickness_A": 11.9, "surface_cell": {"a": 5.94, "b": 8.76, "gamma": 90.0}}}, "values": {"mean_surface_energy_J_per_m2": 2.13, "work_function_eV": [4.37, 3.42], "mean_tensile_surface_stress_averaged_over_directions_N_per_m": 2.1, "outer_atoms_move_out_from_slab_middle_A": [{"Fe": 0.21, "Pd": -0.08}, {"Al": {"least": -0.29, "greatest": -0.12}}], "moment_within_spheres_of_topmost_atoms_μB": [{"Fe": 3.04}, {"Fe": 1.25}], "their_moment_within_spheres_in_the_crystal_μB": [{"Fe": 1.93}, {"Fe": 1.93}]}, "ground_state": {"method": "r²SCAN", "program": "dft", "energy_above_hull_meV_per_atom": 49, "magnetic_order": "antiferromagnetic"}, "run_times": {"this_property": ["The learned potential PET-OMat, first guess at the structure, which DFT may not use (12 atoms): 7 s on 4 vCPUs (AMD EPYC).", "The learned potential PET-OMat, screening and relaxations of candidate slabs, 4 runs: from 48 s (at most 96 atoms, 1 face) to 4.0 min (at most 96 atoms, 13 faces) on 16 vCPUs (AMD EPYC), summing to 7.0 min.", "r²SCAN relaxation in a fixed cell, 4 runs (spin-polarised, cell with vacuum): from 22 s (24 atoms, 81 k-points, 6 steps) to 3.0 min (48 atoms, 35 k-points, 7 steps) on 16 vCPUs, summing to 7.6 min.", "r²SCAN single point, 8 runs (spin-polarised): from 19 s (12 atoms, 1,352 k-points) to 5.2 min (48 atoms, 70 k-points, cell with vacuum) on 16 vCPUs, summing to 15 min.", "Together these used 7.8 vCPU-hours.", "These runs were for 4 cuts of its faces together."]}}